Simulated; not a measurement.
{"title": "Selective deposition: a molecule's loss from a full layer of Hthd [2,2,6,6-tetramethyl-3,5-heptanedione (enol)] on amorphous Al₂O₃ with 7.2 OH per nm², by H₂ [hydrogen]", "notation": "A star marks what is bound to the surface. Where an atom or a bond is called the face's, it may be the layer's.", "scope": "Only a few sorts of loss were searched, and “the by-product” is whatever leaves the layer. No other isomer of what leaves was searched.", "series": [{"series": "Selective deposition: a molecule's loss from a layer of Hthd [2,2,6,6-tetramethyl-3,5-heptanedione (enol)] on each surface, by H₂ [hydrogen]", "what_changes": "the surface"}, {"series": "Selective deposition: a molecule's loss from a layer of each inhibitor on amorphous Al₂O₃ with 7.2 OH per nm², by H₂ [hydrogen]", "what_changes": "the inhibitor"}, {"series": "Selective deposition: a molecule's loss from a layer of Hthd [2,2,6,6-tetramethyl-3,5-heptanedione (enol)] on amorphous Al₂O₃ with 7.2 OH per nm², by each co-reactant", "what_changes": "the co-reactant"}], "method": {"slab": "The slab was cut from a glass that the learned potential PET-MAD-S 1.6 quenched from the melt, and that r²SCAN+rVV10 relaxed to zero stress. Its lower part is held, and carries three split water molecules. That potential placed the water, and annealed the slab, and r²SCAN+rVV10 then chose among several forms. It carries a layer of C₁₁H₁₉O₂ from Hthd, held by O–Al bonds, in place of some of the face's OH (Hthd + OH* → C₁₁H₁₉O₂* + H₂O), with 2 in the cell, or 1.8 per nm². Learned potentials proposed that packing, and it's full by our own criterion. For each sort of loss up to three molecules were tried, from the half that the potential finds better held (or the nearest pairs, for a disulfide), and the easiest is given. A weaker one may go sooner, and the last ones later. For this record DFT relaxed all but the 52 held atoms of the slab's 171 (Al₃₆C₂₂H₅₀O₆₃), in a periodic cell of 10.36 by 10.70 Å at 90° (1.11 nm²) that is 32.5 Å high.", "dft": "Plane-wave PAW DFT, with a cutoff of 540 eV (around which the plane waves fade out), the Γ point alone, Gaussian smearing of 0.01 eV and a dipole correction. Each gas is one molecule in a box, at the same cutoff. Structures were converged on r²SCAN+rVV10's own forces, to 0.03 eV/Å unless a doubt says otherwise, by our optimiser, in which a learned potential only chooses the next point. Each energy is then a single point with a search for lower electronic states, magnetic ones included. The values in HSE06-D3(BJ), optB88-vdW, rev-vdW-DF2 and ωB97M-V are such single points on r²SCAN+rVV10's structures, and not those methods' own minima or saddles.", "search_for_poses": "The bound state is the lowest unreacted one that the searches for reactions met, so only places near the reacting sites were tried.", "search_for_reactions": "The sorts of reaction were chosen by rule, from the molecule's groups and the face's sites. Each was searched with the potential PET-MAD (PET-MAD-S 1.6, learned from r²SCAN without spin), with D3(BJ) added, from many docked starts at a few sites of each kind, by climbing from half-made bonds and by driving them. DFT followed the likeliest paths of the likeliest sorts, going by their tops and by how firmly their products are held. A product is its own path's, and a lower one may lie at another site. A saddle has a negative curvature in DFT, and was followed down on both sides. No barrier was searched for between the gas, the bound state and a path's own start. A lower path, or another reaction altogether, may exist.", "warnings": "The optimiser's points go through the program's interface for dynamics, which can warn of a trajectory's energy whenever the search jumps to an unrelated structure. A real change of electronic state at a given structure shows against its single point, and is then listed as a doubt.", "states": "All of these are r²SCAN+rVV10's, unless a key names another method. An atom's number is its place in the cell, and a bonded neighbour is any atom within about 1.3 times the sum of the covalent radii, which at a saddle can be a mere contact. Energies count from the surface before the step, with any arriving gas far away. An imaginary wavenumber is from DFT's curvature along a direction that the optimiser's model gave, so its size is a lower limit. A slab's gap and edges are those of the whole thin slab at its k-points, surface states and underside included, so they aren't the material's own. Where a molecule has no bound empty level, its LUMO is a state of its box. The dipole is the whole cell's, and is positive where its positive end is on top. Lists of vibrations hold the other atoms still, and so can give a smaller imaginary one. Positions are those of the molecule and the atoms that hold it, with the vacuum along +z."}, "known_errors": ["This method's transition states missed our check against measurements: r²SCAN+rVV10 put 18 of 19, mostly of small molecules on silicon and metals, lower against the gas than experiments do, and was off by 0.38 eV on average (76% of their mean size, or 3.7 decades in a rate at 250 °C), and rev-vdW-DF2 by 0.30 eV (59%). A second check judged r²SCAN+rVV10's mean errors by pass marks that we fixed beforehand. Its measurements are mostly of small molecules, and its desorptions mostly of weakly bound ones, near 200 K. The 55 free-energy barriers to desorption from metals were 22% off, mostly too high, which passes, but is no better than guessing one value for all (rev-vdW-DF2 was 30% off, mostly too low, and misses). Without Au and Ag r²SCAN+rVV10's error is 32%, which would miss. The 31 on bare oxides and graphite were 18% off, which passes (rev-vdW-DF2 was 29% off, and misses). The 20 prefactors of desorption were 1.5 decades off, mostly too high, which only just passes, but is no better than guessing one value for all. The 16 free-energy barriers to a first reaction on metals were 26% off, mostly too low, which misses (rev-vdW-DF2 was 26% off, mostly too low, and misses). The 14 free-energy barriers to a layer's decomposition on metals were 51% off, mostly too high, which misses, and is no better than guessing one value for all (rev-vdW-DF2 was 50% off, and misses). The worst was four times too high, in a perfect layer that left its fragments no free site, and 3 more layers gave no value. The 10 chances that a precursor reacts at a collision were 4.2 decades off, too high in 8, which misses, and is no better than guessing one value for all (rev-vdW-DF2 was 4.0 decades off, too high in 8, and misses). About half of those references are our estimates from the dose that saturates a face, whereas the calculation is for its best site. The 12 chances that H₂ or CH₄ reacts at a collision with a metal were 1.6 decades off, too high in 12, which passes (rev-vdW-DF2 was 1.0 decades off, too high in 10, and passes). The 43 full layers' densities were 27% off, which misses. On metals the outcome was right for 42 of 43 molecules that react on heating, and 18 of 27 that leave whole, which misses. Another 5 of its slowest cases hadn't ended. No rate was checked for a precursor of Mo, Ru or Hf, on a native oxide, or for any precursor on a layer.", "Outside the rates, energies are electronic ones, extrapolated to no smearing, with no zero-point, thermal or entropy terms and no spin–orbit coupling. They hold for this slab and coverage, and the slab's size wasn't varied for this case.", "The layer is one small, perfect patch, and its neighbours' rearranging adds noise to every energy. A molecule beside a gap, a step or an earlier loss may go much sooner. One that has made further bonds to the face or to its neighbours, which this layer leaves out, may go much later.", "These are calculated steps on ideal slabs, and no forecast of whether or where a film grows, even where the methods agree. A rule that we built on such steps called 22 of 50 published cases of selective deposition rightly (44%), where always saying “no selectivity” gets 25.", "The Al₂O₃ slab isn't in its lowest form. The values here count from the slab as it was prepared, unless they say otherwise."], "doubts": ["This is one patch of 1.1 nm² of one glass, whose sites differ from each other and from other patches'."], "binding": {"value": {"quantity": "adsorption energy, which is negative where it binds. With its sign turned it's the barrier to desorption, if none lies in the way of adsorption", "eV": {"r²SCAN+rVV10": -0.11, "HSE06-D3(BJ)": -0.1, "optB88-vdW": -0.15, "rev-vdW-DF2": -0.1, "ωB97M-V": -0.16}, "agreement": "The slab's 5 methods with dispersion agree on the sign, and span 0.06 eV, or 55% of r²SCAN+rVV10's value."}, "held_by": "no bond or hydrogen bond, going by distances", "shortest_distances_Å": {"its H to the face's Al": 3.16}, "states": {"the surface alone": {"bonded_neighbours_Å": {"O71": "H102 0.98, Al89 1.86, Al88 1.88", "Al88": "O61 1.79, O71 1.88, O82 1.88, O50 1.94, O56 2.03, O70 2.07"}, "bader_charges_e": {"O71": -1.51, "Al88": 2.6}, "gap_eV": {"r²SCAN+rVV10": 3.55, "HSE06-D3(BJ)": 4.39}, "band_edges_from_the_vacuum_eV": {"r²SCAN+rVV10": {"highest_filled": -5.41, "lowest_empty": -1.86}, "HSE06-D3(BJ)": {"highest_filled": -5.82, "lowest_empty": -1.44}}, "dipole_e_Å": 0.41}, "the free molecule": {"bonded_neighbours_Å": {"H172": "H173 0.74"}, "bader_charges_e": {"H172": 0.0}, "homo_lumo_gap_eV": {"r²SCAN+rVV10": 10.91, "HSE06-D3(BJ)": 11.49}}, "the bound molecule": {"bonded_neighbours_Å": {"O71": "H102 0.99, Al89 1.86, Al88 1.88", "Al88": "O61 1.79, O82 1.88, O71 1.88, O50 1.94, O56 2.03, O70 2.06", "H172": "H173 0.75"}, "bader_charges_e": {"O71": -1.51, "Al88": 2.6, "H172": 0.03, "sum over the atoms from the gas": 0.0}, "gap_eV": {"r²SCAN+rVV10": 3.54, "HSE06-D3(BJ)": 4.38}, "dipole_e_Å": 0.39}}, "vibrations": {"method": "r²SCAN+rVV10, harmonic, with imaginary wavenumbers written as negative", "moving_atoms": "H2", "zero_point_energy_less_the_reactants_eV": 0.08, "wavenumbers_per_cm": [4354, 326, 308, 290, 233, 139]}, "positions_Å": "O50 10.66 7.45 12.70; O56 8.65 5.94 13.51; O61 10.95 5.54 14.56; O70 8.83 8.67 13.97; O71 8.86 6.76 15.94; O82 11.41 8.07 15.25; Al88 10.02 7.07 14.49; Al89 7.68 5.62 15.07; H102 8.53 7.62 16.28; H172 10.98 5.81 17.22; H173 11.54 5.97 17.69"}, "reactions": [{"sort": "the group's replacement by the co-reactant", "equation": "C₁₁H₁₉O₂* + H₂ → Hthd + H*", "reacting_bonds": {"where_the_path's_search_began": "at an Al atom bonded to five O, for the first molecule that was tried", "bonds_to_form": ["H173–O116", "H172–Al75"], "bonds_to_break": ["H172–H173"], "bonds_free_to_break_or_stay": ["O113–Al75", "O116–Al75"]}, "outcome": "One saddle was found on the path.", "doubts": ["Some of these results are doubtful; see the notes after them."], "values": [{"quantity": "barrier, from the bound molecule to the highest saddle", "eV": {"r²SCAN+rVV10": 1.92, "HSE06-D3(BJ)": 1.94, "optB88-vdW": 2.01, "rev-vdW-DF2": 1.93, "ωB97M-V": 2.11}, "agreement": "The slab's 5 methods with dispersion span 0.19 eV, or 10% of r²SCAN+rVV10's value."}, {"quantity": "energy of the highest saddle, from the reactants apart", "eV": {"r²SCAN+rVV10": 1.81, "HSE06-D3(BJ)": 1.83, "optB88-vdW": 1.86, "rev-vdW-DF2": 1.83, "ωB97M-V": 1.94}, "agreement": "The slab's 5 methods with dispersion agree on the sign, and span 0.13 eV, or 7% of r²SCAN+rVV10's value."}, {"quantity": "reaction energy with all the products on the surface, from the reactants apart", "eV": {"r²SCAN+rVV10": 1.78, "HSE06-D3(BJ)": 1.77, "optB88-vdW": 1.83, "rev-vdW-DF2": 1.79, "ωB97M-V": 1.84}, "agreement": "The slab's 5 methods with dispersion agree on the sign, and span 0.07 eV, or 4% of r²SCAN+rVV10's value."}, {"quantity": "reaction energy with the by-product in the gas, from the reactants apart", "eV": {"r²SCAN+rVV10": 2.49, "HSE06-D3(BJ)": 2.44, "optB88-vdW": 2.82, "rev-vdW-DF2": 2.27, "ωB97M-V": 2.69}, "agreement": "The slab's 5 methods with dispersion agree on the sign, and span 0.55 eV, or 22% of r²SCAN+rVV10's value."}, {"quantity": "desorption energy of the by-product, which includes the surface's relaxation afterwards, with no barrier searched for", "eV": {"r²SCAN+rVV10": 0.71, "HSE06-D3(BJ)": 0.67, "optB88-vdW": 0.99, "rev-vdW-DF2": 0.47, "ωB97M-V": 0.85}, "agreement": "The slab's 5 methods with dispersion agree on the sign, and span 0.52 eV, or 73% of r²SCAN+rVV10's value."}], "states": [{"state": "the path's start", "is": "a minimum", "energy_eV": 1.03, "lengths_Å": {"H173–O116": 2.11, "H172–Al75": 3.62, "H172–H173": 0.75, "O113–Al75": 1.74, "O116–Al75": 4.03}, "other_bonds_since_the_reactants": "Al75–O79 formed"}, {"state": "the saddle", "is": "a saddle", "energy_eV": 1.81, "lengths_Å": {"H173–O116": 1.24, "H172–Al75": 1.71, "H172–H173": 0.94, "O113–Al75": 1.85, "O116–Al75": 3.42}, "angles_deg": {"H172–H173–O116": 163, "Al75–O116–H173": 17, "H173–H172–Al75": 115, "O113–Al75–H172": 89, "O116–Al75–H172": 31}, "imaginary_wavenumber_per_cm": 322, "bonded_neighbours_Å": {"Al75": "H172 1.71, O90 1.77, O113 1.85, O100 1.87, O77 1.92", "O113": "C112 1.28, Al75 1.85", "O116": "H173 1.24, C115 1.27", "H172": "H173 0.94, Al75 1.71", "H173": "H172 0.94, O116 1.24"}, "bader_charges_e": {"Al75": 2.58, "O113": -1.38, "O116": -1.19, "H172": -0.56, "H173": 0.46}, "gap_eV": {"r²SCAN+rVV10": 3.41, "HSE06-D3(BJ)": 4.26}, "dipole_e_Å": 0.27}, {"state": "the path's end", "is": "a minimum", "energy_eV": 1.78, "lengths_Å": {"H173–O116": 1.07, "H172–Al75": 1.64, "H172–H173": 1.15, "O113–Al75": 1.93, "O116–Al75": 3.42}, "bonded_neighbours_Å": {"Al75": "H172 1.64, O90 1.78, O100 1.86, O113 1.93, O77 1.95", "O113": "C112 1.26, Al75 1.93", "O116": "H173 1.07, C115 1.29", "H172": "Al75 1.64", "H173": "O116 1.07"}, "bader_charges_e": {"Al75": 2.56, "O113": -1.35, "O116": -1.2, "H172": -0.68, "H173": 0.57}, "gap_eV": {"r²SCAN+rVV10": 3.2, "HSE06-D3(BJ)": 4.04}, "dipole_e_Å": 0.38}, {"state": "the surface after the step", "is": "a minimum", "lengths_Å": {"H172–Al75": 1.58}, "bonded_neighbours_Å": {"Al75": "H172 1.58, O90 1.79, O77 1.87, O100 1.91, O79 2.18", "H172": "Al75 1.58"}, "bader_charges_e": {"Al75": 2.52, "H172": -0.77}, "gap_eV": {"r²SCAN+rVV10": 3.8, "HSE06-D3(BJ)": 4.64}, "band_edges_from_the_vacuum_eV": {"r²SCAN+rVV10": {"highest_filled": -5.8, "lowest_empty": -2.01}, "HSE06-D3(BJ)": {"highest_filled": -6.24, "lowest_empty": -1.6}}, "dipole_e_Å": -0.04, "other_bonds_since_the_reactants": "Al75–O79 formed"}, {"state": "the leaving gas", "is": "a molecule of C₁₁H₂₀O₂", "lengths_Å": {"H173–O116": 1.04}, "bonded_neighbours_Å": {"O113": "C112 1.26", "O116": "H173 1.04, C115 1.31", "H173": "O116 1.04"}, "bader_charges_e": {"O113": -1.2, "O116": -1.2, "H173": 0.65}, "homo_lumo_gap_eV": {"r²SCAN+rVV10": 3.98, "HSE06-D3(BJ)": 4.86}}], "vibrations_at_its_top": {"method": "r²SCAN+rVV10, harmonic, with imaginary wavenumbers written as negative", "moving_atoms": "C11H21AlO2", "zero_point_energy_less_the_reactants_eV": 0.14, "wavenumbers_per_cm": [3256, 3127, 3115, 3113, 3111, 3109, 3101, 3099, 3097, 3093, 3087, 3084, 3078, 3023, 3020, 3018, 3016, 3013, 3010, 2175, 1599, 1565, 1557, 1516, 1512, 1497, 1494, 1491, 1486, 1483, 1480, 1477, 1475, 1468, 1463, 1460, 1410, 1407, 1376, 1374, 1370, 1367, 1304, 1270, 1251, 1241, 1222, 1218, 1215, 1207, 1151, 1103, 1046, 1042, 1035, 1027, 971, 961, 953, 948, 942, 941, 936, 882, 828, 818, 782, 751, 735, 650, 583, 538, 531, 474, 455, 426, 408, 401, 387, 380, 365, 343, 337, 331, 324, 318, 306, 290, 286, 277, 249, 243, 228, 188, 139, 127, 109, 100, 87, 83, 65, 58, 49, 46, -292]}, "positions_Å": {"the saddle": "Al75 8.99 2.54 16.10; O77 9.40 1.03 14.98; O90 8.72 4.12 15.33; O100 7.46 1.48 16.27; C108 6.44 4.60 18.24; C109 7.39 4.24 19.39; C110 6.91 2.97 20.10; C111 7.41 5.40 20.38; C112 8.75 3.92 18.77; O113 8.70 3.02 17.86; C114 9.91 4.54 19.22; C115 11.24 4.15 18.94; O116 11.59 3.16 18.23; C117 12.41 4.95 19.50; C118 12.01 6.02 20.52; C119 13.03 5.63 18.27; C120 13.42 3.99 20.14; H121 5.44 4.83 18.63; H122 6.33 3.79 17.52; H123 6.80 5.48 17.72; H124 7.54 2.74 20.96; H125 6.92 2.11 19.43; H126 5.88 3.11 20.46; H127 8.07 5.20 21.23; H128 6.40 5.56 20.77; H129 7.73 6.33 19.90; H130 9.79 5.35 19.91; H131 11.50 5.59 21.38; H132 12.91 6.52 20.88; H133 11.38 6.78 20.06; H134 13.88 6.24 18.57; H135 13.38 4.88 17.55; H136 12.31 6.28 17.77; H137 14.28 4.55 20.50; H138 13.76 3.25 19.42; H139 12.97 3.47 20.99; H172 10.65 2.37 16.46; H173 10.92 2.74 17.28", "the surface after the step": "Al75 9.16 2.52 15.88; O77 9.39 0.92 14.94; O79 10.67 2.92 14.35; O90 8.65 4.14 15.34; O100 7.56 1.58 16.33; H172 10.05 2.54 17.19"}, "notes_on_the_results": {"doubts": ["The path's start lies 1.15 eV above the adsorbed complex. No path up to it was converged, so a higher saddle may lie there.", "In the saddle the molecule comes within 2.4 Å of its periodic image, so the values are those of a crowded layer."]}}], "rates": {"about": "Rates are by transition-state theory, from each named method's energies on r²SCAN+rVV10's structures, with a value for each temperature. The spread is the range of the methods' logarithms. rev-vdW-DF2 and optB88-vdW are close kin, so their agreement shows little. Gases are ideal, with their translation, rigid rotation, symmetry number and spin. Calculated vibrations are r²SCAN+rVV10's harmonic ones, of the whole molecule and of the surface's light atoms that it engages. A small imaginary one counts as real, and any under 50 cm⁻¹ is raised to that. Every site is taken to cover 0.2 nm², to match the calculated one, to ignore its neighbours and to trap each molecule that strikes it while it's empty. Desorption follows from that by detailed balance. “At once” marks a constant over kT/h, about 10¹³ s⁻¹, where this theory fails and no spread is given. A reaction's rate is how fast an unreacted site is converted for good, if that were its only reaction. A layer's group that leaves as a molecule counts as lost only once it's in the gas. The rate includes the wait for a molecule, so it can't exceed the collisions, and methods that all reach that limit may still differ on the barrier. Tunnelling, other conformers and a weakly bound molecule's free gliding are left out, so the spread isn't the whole error. These are single steps on an ideal face, and not rates of growth.", "celsius": [150, 250, 350, 450], "gas_pressure_Pa": 10, "log10_collisions_with_a_site_per_second": [5.3, 5.2, 5.2, 5.1], "the_whole_molecule": {"vibrations": "calculated", "entropy_of_adsorption_J_per_mol_K_at_250_C_and_1_bar": -88, "desorption": {"log10_rate_constant_per_second": {"r²SCAN+rVV10": ["at once", "at once", "at once", "at once"], "rev-vdW-DF2": ["at once", "at once", "at once", "at once"], "optB88-vdW": [12.9, "at once", "at once", "at once"], "HSE06-D3(BJ)": ["at once", "at once", "at once", "at once"], "ωB97M-V": [12.8, 13.0, 13.0, 13.1]}}, "log10_share_of_sites_taken_if_it_did_not_react": {"r²SCAN+rVV10": [-8.1, -8.2, -8.3, -8.3], "rev-vdW-DF2": [-8.3, -8.3, -8.4, -8.4], "optB88-vdW": [-7.7, -7.9, -8.0, -8.0], "HSE06-D3(BJ)": [-8.2, -8.3, -8.3, -8.4], "ωB97M-V": [-7.5, -7.7, -7.9, -8.0], "spread": [0.8, 0.6, 0.5, 0.4]}}, "reactions": [{"equation": "C₁₁H₁₉O₂* + H₂ → Hthd + H*", "vibrations": "calculated", "over_its_transition_state_from_the_bound_molecule": {"log10_prefactor_per_second_at_250_C": 11.0, "arrhenius_activation_energy_eV_at_250_C": {"r²SCAN+rVV10": 1.91, "rev-vdW-DF2": 1.92, "optB88-vdW": 1.99, "HSE06-D3(BJ)": 1.92, "ωB97M-V": 2.09}, "log10_rate_constant_per_second": {"r²SCAN+rVV10": [-11.8, -7.4, -4.5, -2.4], "rev-vdW-DF2": [-11.9, -7.5, -4.5, -2.4], "optB88-vdW": [-12.8, -8.2, -5.2, -3.0], "HSE06-D3(BJ)": [-12.0, -7.6, -4.6, -2.5], "ωB97M-V": [-14.0, -9.2, -6.0, -3.6], "spread": [2.2, 1.8, 1.5, 1.2]}}, "log10_reverse_rate_constant_per_second": {"r²SCAN+rVV10": ["at once", "at once", "at once", 13.2], "rev-vdW-DF2": ["at once", "at once", "at once", 13.1], "optB88-vdW": ["at once", "at once", "at once", 13.2], "HSE06-D3(BJ)": [12.9, 12.9, 12.9, 13.0], "ωB97M-V": [12.4, 12.5, 12.6, 12.7], "spread": [null, null, null, 0.5]}, "desorption_of_its_by_product": {"log10_rate_constant_per_second": {"r²SCAN+rVV10": [11.7, "at once", "at once", "at once"], "rev-vdW-DF2": ["at once", "at once", "at once", "at once"], "optB88-vdW": [8.3, 10.4, 11.7, 12.7], "HSE06-D3(BJ)": [12.2, "at once", "at once", "at once"], "ωB97M-V": [10.0, 11.7, 12.9, "at once"]}}, "log10_chance_that_a_colliding_molecule_reacts_before_it_leaves": {"r²SCAN+rVV10": [-26.8, -21.3, -18.1, -15.8], "rev-vdW-DF2": [-25.7, -21.2, -18.1, -15.9], "optB88-vdW": [-30.7, -24.1, -19.8, -16.7], "HSE06-D3(BJ)": [-26.2, -21.2, -18.1, -16.0], "ωB97M-V": [-29.2, -23.0, -19.2, -16.8], "spread": [5.0, 2.9, 1.7, 1.0]}, "log10_rate_per_site_per_second": {"r²SCAN+rVV10": [-21.5, -16.1, -12.9, -10.7], "rev-vdW-DF2": [-20.4, -16.0, -13.0, -10.8], "optB88-vdW": [-25.4, -18.9, -14.6, -11.6], "HSE06-D3(BJ)": [-21.0, -16.0, -13.0, -10.8], "ωB97M-V": [-23.9, -17.8, -14.0, -11.6], "spread": [5.0, 2.9, 1.7, 0.9]}}]}, "run_times": ["r²SCAN+rVV10 relaxation, with the learned potential PET-MAD choosing the steps, 5 runs (140 to 173 atoms): 141 to 252 s each on 16 vCPUs (Intel Xeon).", "r²SCAN+rVV10 single point, with a search for lower electronic states, 8 runs (140 to 173 atoms): 54 to 162 s each on 16 vCPUs (AMD EPYC, Intel Xeon).", "r²SCAN+rVV10 relaxation of a molecule in the DFT code, with the learned potential PET-MAD choosing the steps (2 atoms): 13 s on 8 vCPUs (AMD EPYC).", "r²SCAN+rVV10 single point of a molecule in the DFT code, with a search for lower electronic states (2 atoms): 18 s on 8 vCPUs (AMD EPYC).", "search for the step's paths with the learned potential PET-MAD and D3(BJ) (173 atoms): 5,238 s on 32 vCPUs (Intel Xeon).", "r²SCAN+rVV10 search for saddles and their ends in the DFT code, with the learned potential PET-MAD choosing the steps (173 atoms): 1,689 s on 16 vCPUs (Intel Xeon).", "r²SCAN+rVV10 relaxation of a molecule in the DFT code, with the learned potential PET-MAD choosing the steps (33 atoms): 81 s on 16 vCPUs (Intel Xeon).", "r²SCAN+rVV10 single point of a molecule in the DFT code, with a search for lower electronic states (33 atoms): 45 s on 16 vCPUs (Intel Xeon).", "anneals by molecular dynamics, and relaxations with a learned potential, and not DFT (140 atoms): 27 s on one shared H100.", "rev-vdW-DF2 single point of a molecule in the DFT code, with a search for lower electronic states (2 atoms): 10 s on 8 vCPUs (AMD EPYC).", "optB88-vdW single point of a molecule in the DFT code, with a search for lower electronic states (2 atoms): 10 s on 8 vCPUs (AMD EPYC).", "HSE06-D3(BJ) single point of a molecule in the DFT code, with a search for lower electronic states (2 atoms): 9 s on 8 vCPUs (AMD EPYC).", "ωB97M-V single point of a molecule in the DFT code, with a search for lower electronic states (2 atoms): 25 s on 8 vCPUs (AMD EPYC).", "rev-vdW-DF2 single point of a molecule in the DFT code, with a search for lower electronic states (33 atoms): 24 s on 16 vCPUs (AMD EPYC).", "optB88-vdW single point of a molecule in the DFT code, with a search for lower electronic states (33 atoms): 22 s on 16 vCPUs (AMD EPYC).", "HSE06-D3(BJ) single point of a molecule in the DFT code, with a search for lower electronic states (33 atoms): 46 s on 16 vCPUs (AMD EPYC).", "ωB97M-V single point of a molecule in the DFT code, with a search for lower electronic states (33 atoms): 109 s on 16 vCPUs (AMD EPYC).", "rev-vdW-DF2 single point, with a search for lower electronic states (171 atoms): 36 s on 16 vCPUs (AMD EPYC).", "optB88-vdW single point, with a search for lower electronic states (171 atoms): 56 s on 16 vCPUs (AMD EPYC).", "HSE06-D3(BJ) single point, with a search for lower electronic states (171 atoms): 235 s on 16 vCPUs (AMD EPYC).", "ωB97M-V single point, with a search for lower electronic states (171 atoms): 743 s on 16 vCPUs (AMD EPYC).", "rev-vdW-DF2 single points on 4 structures in the DFT code, with a search for lower electronic states (173 atoms): 523 s on 16 vCPUs (Intel Xeon).", "optB88-vdW single points on 4 structures in the DFT code, with a search for lower electronic states (173 atoms): 224 s on 16 vCPUs (AMD EPYC).", "HSE06-D3(BJ) single points on 4 structures in the DFT code, with a search for lower electronic states (173 atoms): 1,270 s on 16 vCPUs (Intel Xeon).", "ωB97M-V single points on 4 structures in the DFT code, with a search for lower electronic states (173 atoms): 5,587 s on 16 vCPUs (Intel Xeon).", "r²SCAN+rVV10 force constants by finite differences in the DFT code, 15 runs (33 to 173 atoms): 62 to 2,775 s each on 16 vCPUs (AMD EPYC, Intel Xeon).", "r²SCAN+rVV10 force constants by finite differences in the DFT code (2 atoms): 25 s on 8 vCPUs (AMD EPYC)."]}